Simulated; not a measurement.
{"formula": "Ac2HgO4", "space_group": "C2/m", "property": "spin–orbit splittings at the band edges", "method": {"name": "r²SCAN with spin–orbit coupling", "program": "dft", "known_error": "In our tests on 11 semiconductors with no atom heavier than tellurium, r²SCAN's split-off energies were typically 5% under the measured ones (in Carrier and Wei, arXiv:cond-mat/0403409), while its gaps are usually too narrow, and its spin splittings have had only one test against measurement (Sakano et al., arXiv:1205.3005)."}, "notes": ["The bands, and so the gap, were made self-consistent with spin–orbit coupling, with no atom moved.", "The crystal has an inversion, which with time reversal keeps every level twofold, so no band's spins are split.", "Coordinates of k are in the reciprocal axes of the conventional cell.", "The remaining notes are on the crystal's structure and ground state.", "The gap in r²SCAN is typically 20 to 30% too narrow, by our tests."], "structure": {"cell": {"a": 14.458, "b": 4.087, "c": 10.606, "beta": 119.13}, "sites": [["Hg", "4i", 0.118, 0, 0.1628], ["Ac", "4i", 0.1592, 0, 0.798], ["Ac", "4i", 0.3805, 0, 0.5468], ["O", "4i", 0.0384, 0, 0.2707], ["O", "4i", 0.2044, 0, 0.0646], ["O", "4i", 0.2228, 0, 0.606], ["O", "4i", 0.4203, 0, 0.3446]], "relaxed_in": "r²SCAN", "starting_structure": "a calculated one from the Alexandria database"}, "values": {"r²SCAN_gap_without_the_coupling_eV": 2.56, "r²SCAN_gap_with_the_coupling_eV": 2.48, "valence_top_at": "zone-boundary point k = (0.5, 0.5, −0.5)", "conduction_bottom_at": "Γ", "valence_spin_splitting_meV": 0, "valence_spin_splitting_coefficient_α_eV_Å": 0, "conduction_spin_splitting_meV": 0, "conduction_spin_splitting_coefficient_α_eV_Å": 0}, "ground_state": {"method": "r²SCAN", "program": "dft", "energy_above_hull_meV_per_atom": 0, "magnetic_order": "none"}, "notes_on_the_results": {"notes": ["Without the coupling, neither edge is a threefold level that lies clear of the other bands, so no split-off energy is given."]}, "run_times": {"this_property": ["r²SCAN+SOC single point with band energies (14 atoms, 36 k-points, with a search for the band edges over many further k-points): 8.3 min on 16 vCPUs (Intel Xeon)."]}}